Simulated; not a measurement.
{"series": "Capture at the levels of Sn_P in zinc-blende GaP", "what_changes": "the charge", "about": "These values are gathered from the members' own records, and the series may have further members that aren't given here. A pair of members is compared in the methods that have both. The methods disagree on it if two put it in opposite orders, each by more than any stated margin, and it's otherwise too close to tell if one is within that margin. Signs are counted likewise. A percentage is null where the mean size is within the margin. Agreement between methods doesn't show that they're right.", "quantities": [{"quantity": "the level above the valence band, in eV", "methods_and_checks": ["DFT, in supercells of 120 to 224 sites, with the screened hybrid HSE06, r²SCAN with 1/ε∞ of exact exchange (DD-r²SCAN), the middle-range hybrid HISS and plain r²SCAN. Each has its own band edges and its own curves, along the line between the two charges' minima. A small v is a vacancy. HSE06's levels passed their lab check, missing 55 measured ones, mostly in Si, Ge and GaN, by 0.13 eV on average (10% of the gap), while HISS's and r²SCAN's failed it. HSE06's differences within a host missed by 0.14 eV, nearly their own mean size, its only three in oxides were about 0.4 eV too shallow, and no gate oxide or silicon nitride was checked."], "members": [{"member": "(+1/0)", "note": "Its own record has further notes.", "HISS": 0.32, "r²SCAN": 0.09}, {"member": "(0/-1)", "HSE06": 0.56, "DD-r²SCAN": 0.59, "HISS": 0.68, "r²SCAN": 0.37}]}, {"quantity": "the mean of the two charges' relaxation energies, in eV", "methods_and_checks": ["DFT, in supercells of 120 to 224 sites, with the screened hybrid HSE06, r²SCAN with 1/ε∞ of exact exchange (DD-r²SCAN), the middle-range hybrid HISS and plain r²SCAN. Each has its own band edges and its own curves, along the line between the two charges' minima. A small v is a vacancy. These missed their lab check: 20 in HSE06, mostly in GaN, were too large by 0.17 eV on average (53% of their mean), as an offset and not a factor, though changes within a host were good to 28%."], "members": [{"member": "(+1/0)", "note": "Its own record has further notes. r²SCAN's rests on an extended curve.", "HSE06": 0.21, "DD-r²SCAN": 0.19, "HISS": 0.26, "r²SCAN": 0.14}, {"member": "(0/-1)", "DD-r²SCAN": 0.22, "HISS": 0.29, "r²SCAN": 0.17}]}, {"quantity": "the classical barrier to capturing an electron, in eV, where the level is in the gap and the curves give one under 2.5", "methods_and_checks": ["DFT, in supercells of 120 to 224 sites, with the screened hybrid HSE06, r²SCAN with 1/ε∞ of exact exchange (DD-r²SCAN), the middle-range hybrid HISS and plain r²SCAN. Each has its own band edges and its own curves, along the line between the two charges' minima. A small v is a vacancy. These missed their lab check: half of 16 in HSE06 were 0.12 to 2.3 eV where the measured activation energy is under 0.09, so a high one doesn't show that the real capture is slow."], "members": [{"member": "(+1/0)", "note": "Its own record has further notes. HSE06's is over 2.5. HISS's rests on an extended curve."}, {"member": "(0/-1)", "note": "HSE06's, DD-r²SCAN's and HISS's rest on an extended curve."}]}, {"quantity": "the classical barrier to capturing a hole, in eV, where the level is in the gap and the curves give one under 2.5", "methods_and_checks": ["DFT, in supercells of 120 to 224 sites, with the screened hybrid HSE06, r²SCAN with 1/ε∞ of exact exchange (DD-r²SCAN), the middle-range hybrid HISS and plain r²SCAN. Each has its own band edges and its own curves, along the line between the two charges' minima. A small v is a vacancy. These missed their lab check: half of 16 in HSE06 were 0.12 to 2.3 eV where the measured activation energy is under 0.09, so a high one doesn't show that the real capture is slow."], "members": [{"member": "(+1/0)", "note": "Its own record has further notes. HSE06's, DD-r²SCAN's, HISS's and r²SCAN's rest on an extended curve.", "HSE06": 0.01, "DD-r²SCAN": 0.03, "HISS": 0.01, "r²SCAN": 0.0}, {"member": "(0/-1)", "note": "HSE06's, DD-r²SCAN's, HISS's and r²SCAN's rest on an extended curve."}]}]}